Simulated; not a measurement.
{"formula": "Na3Cd2AuO6", "space_group": "C2/m", "property": "band gap", "method": {"name": "HSE06, without phonons or spin–orbit coupling, but for the values that name the coupling", "program": "dft", "known_error": "In our one test on a compound with trivalent Cu, Ag or Au, the mixed-valent AgO, HSE06's gap was a few tenths of an eV narrower than the measured one, though it often overstates other metals' gaps between d levels."}, "notes": ["If this gap lies between the filled and the empty d levels of Au, excitations within that shell can absorb light far below it.", "The change that spin–orbit coupling makes to the gap is from HSE06 made self-consistent with it.", "Coordinates of k are in the reciprocal axes of the conventional cell."], "structure": {"cell": {"a": 5.71, "b": 9.835, "c": 5.688, "beta": 110.12}, "sites": [["Na", "2a", 0, 0, 0], ["Na", "4g", 0, 0.3359, 0], ["Cd", "4h", 0, 0.1669, 0.5], ["Au", "2d", 0, 0.5, 0.5], ["O", "4i", 0.276, 0, 0.7098], ["O", "8j", 0.2191, 0.3523, 0.7182]], "relaxed_in": "r²SCAN", "starting_structure": "a calculated one from the Alexandria database"}, "values": {"band_gap_eV": 2.93, "gap_type": "indirect", "valence_top_at": "zone-boundary point k = (0.5, 0.5, −0.5)", "conduction_bottom_at": "zone-boundary point k = (0, 1, 0.5)", "least_direct_gap_eV": 3.14, "least_direct_gap_at": "zone-boundary point k = (0.5, 0.5, −0.5)", "band_gap_with_spin_orbit_eV": 2.98, "least_direct_gap_with_spin_orbit_eV": 3.19}, "ground_state": {"method": "r²SCAN", "program": "dft", "energy_above_hull_meV_per_atom": 0, "band_gap_eV": 1.78, "band_gap_with_spin_orbit_eV": 1.82, "magnetic_order": "none"}, "notes_on_the_results": {"notes": ["In hindsight, the test on AgO probably shows no error of HSE06's."]}, "run_times": {"this_property": ["HSE06 single point with band energies, 2 runs (12 atoms, bands at 2 k-points): 17 s (3×3×3 k-mesh) and 23 s (4×4×4 k-mesh) on 16 vCPUs (Intel Xeon).", "HSE06+SOC single point with band energies (12 atoms, 3×3×3 k-mesh, bands at 2 k-points): 86 s on 16 vCPUs (Intel Xeon).", "Together these used 34 vCPU-minutes."]}}